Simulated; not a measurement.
{"formula": "Ni4Rh3B4", "space_group": "Immm", "property": "relaxed structure and formation energy", "method": {"name": "r²SCAN", "program": "dft", "known_error": "On alloys and other crystals with few anions or none in our tests, it missed measured formation enthalpies by 0.05 eV per atom and volumes by 1.5% on average. Its competing phases and elements may have used any of our builds. Put on one zero, their energies agreed within 0.13 meV per atom in nine of ten, but about one magnetic run in fifty ended in another state."}, "notes": ["A learned potential took the relaxation's first steps, and DFT finished it. No distortion of lower symmetry was looked for, except any that an order of spins or orbitals brings, so the crystal may be unstable against one.", "The hull is built from a list of measured and predicted phases of these elements, in the same method. Most of those were relaxed by a learned potential and then loosely by DFT, which in a few left the potential's cell as it was.", "In our tests the cohesive energies of 22 transition metals missed by 0.4 eV per atom on average, and a compound carries its elements' errors in proportion.", "The states at the Fermi level are averaged over about 0.1 eV.", "A label such as Rh1 counts that element's sites, in the structure's order.", "The formation energy is relative to ferromagnetic fcc Ni, fcc Rh and α-rhombohedral B.", "Our list of phases has no other structure of this formula, so none was compared."], "values": {"formation_energy_eV_per_atom": -0.242, "energy_above_hull_meV_per_atom": 94, "cohesive_energy_eV_per_atom": 5.67, "band_gap_eV": 0.0, "states_at_fermi_level_per_eV_per_atom": 0.54, "unenhanced_sommerfeld_coefficient_mJ_per_K2_per_mol_of_atoms": 1.26, "density_g_per_cm3": 9.24, "volume_Å3_per_atom": 9.59, "magnetic_order": "none", "dimensions_of_bonding": 3, "is_polar": false, "nearest_neighbours_Å": {"Ni–B": 2.0, "Rh–B": 2.19}, "neighbours": {"Ni": "4 B (2 at 2.00, 1 at 2.03 and 1 at 2.39 Å), 5 Ni (1 at 2.45, 2 at 2.48 and 2 at 2.77 Å) and 5 Rh (2 at 2.62, 2 at 2.66 and 1 at 2.75 Å)", "Rh1": "6 B (4 at 2.36 and 2 at 2.68 Å), 8 Ni at 2.66 Å and 2 Rh at 2.77 Å [RhB₆ octahedron, uneven bonds, angles 72 to 108°]", "Rh2": "6 B (2 at 2.19 and 4 at 2.38 Å), 3 Rh (1 at 2.58 and 2 at 2.77 Å) and 6 Ni (4 at 2.62 and 2 at 2.75 Å) [distorted RhB₆ trigonal prism]", "B1": "2 Ni at 2.03 Å (140° apart) and 6 Rh (2 at 2.36 and 4 at 2.38 Å)", "B2": "6 Ni (4 at 2.00 and 2 at 2.39 Å) and 3 Rh (2 at 2.19 and 1 at 2.68 Å)"}, "lowest_mixture_of_other_formulas": [{"formula": "Rh5B4", "space_group": "P6_3/mmc", "share_of_atoms": 0.491, "formation_energy_eV_per_atom": -0.413, "structure_is_from": "the Materials Project"}, {"formula": "Ni3B", "space_group": "Pnma", "share_of_atoms": 0.291, "formation_energy_eV_per_atom": -0.241, "structure_is_from": "the Materials Project"}, {"formula": "Ni2B", "space_group": "I4/mcm", "share_of_atoms": 0.218, "formation_energy_eV_per_atom": -0.288, "structure_is_from": "the Materials Project"}], "energy_above_that_mixture_meV_per_atom": 94}, "structure": {"cell": {"a": 2.769, "b": 6.721, "c": 11.334}, "sites": [["Ni", "8l", 0, 0.3179, 0.3315], ["Rh", "2a", 0, 0, 0], ["Rh", "4j", 0.5, 0, 0.3862], ["B", "4h", 0, 0.2152, 0.5], ["B", "4i", 0, 0, 0.2368]], "relaxed_in": "r²SCAN", "before_relaxation": {"source": "a calculated one from the Alexandria database", "space_group": "Immm", "cell": {"a": 2.789, "b": 6.777, "c": 11.476}, "sites": [["Ni", "8l", 0, 0.3184, 0.3317], ["Rh", "2a", 0, 0, 0], ["Rh", "4j", 0.5, 0, 0.3865], ["B", "4h", 0, 0.2151, 0.5], ["B", "4i", 0, 0, 0.2381]]}}, "notes_on_the_results": {"notes": ["No lower state came from starting with parallel or opposed spins."]}, "run_times": {"relaxation_and_ground_state": ["The learned potential PET-OMat, first guess at the structure, which DFT may not use (11 atoms): 10 s on 4 vCPUs (AMD EPYC).", "r²SCAN single point, 7 runs (11 atoms): from 11 s (320 k-points, light settings) to 32 s (960 k-points) on 4 vCPUs (Intel Xeon), summing to 2.4 min.", "r²SCAN single point, 4 runs (22 atoms, spin-polarised, light settings): from 20 s (160 k-points) to 29 s (192 k-points) on 16 vCPUs (Intel Xeon), summing to 97 s.", "r²SCAN relaxation (11 atoms, 432 k-points, 5 steps): 9 s on 16 vCPUs (Intel Xeon).", "r²SCAN single point with band energies (11 atoms, 480 k-points, bands at 331 k-points): 20 s on 16 vCPUs (Intel Xeon).", "Together these used 44 vCPU-minutes."]}}